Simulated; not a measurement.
{"formula": "Ni10Sn5P3", "space_group": "P-1", "property": "relaxed structure and formation energy", "method": {"name": "r²SCAN", "program": "dft", "known_error": "On alloys and other crystals with few anions or none in our tests, it missed measured formation enthalpies by 0.05 eV per atom and volumes by 1.5% on average. Its competing phases and elements may have used any of our builds. Put on one zero, their energies agreed within 0.13 meV per atom in nine of ten, but about one magnetic run in fifty ended in another state."}, "notes": ["A learned potential took the relaxation's first steps, and DFT finished it. No distortion of lower symmetry was looked for, except any that an order of spins or orbitals brings, so the crystal may be unstable against one.", "The values with spin–orbit coupling rest on a further run, with no atom moved. All the others leave it out.", "The hull is built from a list of measured and predicted phases of these elements, in the same method. Most of those were relaxed by a learned potential and then loosely by DFT, which in a few left the potential's cell as it was.", "In our tests the cohesive energies of 22 transition metals missed by 0.4 eV per atom on average, and a compound carries its elements' errors in proportion.", "The states at the Fermi level are averaged over about 0.1 eV.", "A label such as Ni1 counts that element's sites, in the structure's order.", "Our list of phases has no other structure of this formula, so none was compared.", "r²SCAN puts grey tin, the reference for Sn, about 0.1 eV per atom too far below white tin, the metal (against the real difference in Mehl et al., arXiv:2010.07168). So a metal's formation energy can be about 0.1 eV too high for each Sn atom, as our fit to measured intermetallics also finds, with a wide scatter. That changes its energy above the hull only where elemental Sn is a competing phase."], "values": {"formation_energy_eV_per_atom": -0.371, "energy_above_hull_meV_per_atom": 0, "cohesive_energy_eV_per_atom": 4.43, "band_gap_eV": 0.0, "states_at_fermi_level_per_eV_per_atom": 0.39, "unenhanced_sommerfeld_coefficient_mJ_per_K2_per_mol_of_atoms": 0.92, "density_g_per_cm3": 8.22, "volume_Å3_per_atom": 14.29, "magnetic_order": "none", "formation_energy_with_spin_orbit_eV_per_atom": -0.369, "band_gap_with_spin_orbit_eV": 0.0, "states_at_fermi_level_with_spin_orbit_per_eV_per_atom": 0.39, "dimensions_of_bonding": 3, "is_polar": false, "nearest_neighbours_Å": {"Ni–P": 2.18, "Ni–Sn": 2.52}, "neighbours": {"Ni1 and Ni2": "2 P at 2.23 to 2.37 Å, 4 Ni at 2.54 to 2.74 Å and 4 Sn at 2.62 to 2.64 Å", "Ni3 and Ni9": "2 P at 2.18 to 2.23 Å (145 to 147° apart), 3 Sn at 2.53 to 2.71 Å and 6 Ni at 2.58 to 2.74 Å", "Ni4": "3 P (1 at 2.19, 1 at 2.24 and 1 at 2.43 Å), 5 Ni at 2.59 to 2.68 Å and 2 Sn at 2.75 and 2.76 Å", "Ni5 and Ni11": "1 P at 2.18 to 2.26 Å, 5 Sn at 2.52 to 2.69 Å and 3 Ni at 2.52 to 2.64 Å", "Ni6": "2 P at 2.19 and 2.22 Å (98° apart), 4 Ni at 2.59 to 2.68 Å and 4 Sn at 2.65 to 2.81 Å", "Ni7": "2 P at 2.22 and 2.27 Å (96° apart), 3 Ni (1 at 2.54, 1 at 2.69 and 1 at 2.72 Å) and 4 Sn at 2.55 to 2.87 Å", "Ni8": "2 P at 2.19 and 2.25 Å (101° apart), 4 Ni at 2.52 to 2.78 Å and 4 Sn (3 at 2.53 to 2.74 and 1 at 3.07 Å)", "Ni10": "3 P (1 at 2.18, 1 at 2.28 and 1 at 2.33 Å), 6 Ni at 2.58 to 2.78 Å and 2 Sn at 2.75 and 2.79 Å", "Sn1": "7 Ni at 2.63 to 2.76 Å and 5 Sn at 3.25 to 3.53 Å", "Sn2 and Sn5": "7 Ni at 2.52 to 3.07 Å and 3 Sn at 3.09 to 3.34 Å", "Sn3": "8 Ni at 2.53 to 2.79 Å", "Sn4": "7 Ni at 2.57 to 2.75 Å and 2 Sn at 3.22 and 3.23 Å", "P1": "7 Ni at 2.19 to 2.43 Å", "P2": "6 Ni at 2.18 to 2.23 Å [distorted PNi₆ trigonal prism]", "P3": "7 Ni at 2.18 to 2.33 Å"}, "lowest_mixture_of_other_formulas": [{"formula": "Ni13Sn8P3", "space_group": "P-1", "share_of_atoms": 0.762, "formation_energy_eV_per_atom": -0.336, "structure_is_from": "the Materials Project"}, {"formula": "Ni2P", "space_group": "Fm-3m", "share_of_atoms": 0.143, "formation_energy_eV_per_atom": -0.524, "structure_is_from": "Alexandria"}, {"formula": "Ni2SnP", "space_group": "Pnma", "share_of_atoms": 0.095, "formation_energy_eV_per_atom": -0.394, "structure_is_from": "the Materials Project"}], "energy_above_that_mixture_meV_per_atom": -2}, "structure": {"cell": {"a": 6.385, "b": 8.289, "c": 10.238, "alpha": 73.54, "beta": 84.4, "gamma": 82.94}, "sites": [["Ni", "1a", 0, 0, 0], ["Ni", "1h", 0.5, 0.5, 0.5], ["Ni", "2i", 0.0569, 0.7039, 0.203], ["Ni", "2i", 0.0593, 0.4306, 0.1272], ["Ni", "2i", 0.1361, 0.8634, 0.3761], ["Ni", "2i", 0.1441, 0.3509, 0.5488], ["Ni", "2i", 0.2699, 0.2119, 0.9633], ["Ni", "2i", 0.2862, 0.7285, 0.7999], ["Ni", "2i", 0.3437, 0.3962, 0.3063], ["Ni", "2i", 0.3965, 0.6075, 0.0686], ["Ni", "2i", 0.4225, 0.082, 0.2938], ["Sn", "2i", 0.036, 0.1826, 0.3725], ["Sn", "2i", 0.2054, 0.0505, 0.7591], ["Sn", "2i", 0.2978, 0.4496, 0.742], ["Sn", "2i", 0.3506, 0.9125, 0.1306], ["Sn", "2i", 0.4673, 0.8178, 0.5022], ["P", "2i", 0.076, 0.7184, 0.9838], ["P", "2i", 0.1971, 0.5929, 0.3994], ["P", "2i", 0.3941, 0.3155, 0.1143]], "relaxed_in": "r²SCAN", "before_relaxation": {"source": "a calculated one from the Materials Project", "space_group": "P-1", "cell": {"a": 6.386, "b": 8.292, "c": 10.237, "alpha": 73.55, "beta": 84.42, "gamma": 82.89}, "sites": [["Ni", "1a", 0, 0, 0], ["Ni", "1h", 0.5, 0.5, 0.5], ["Ni", "2i", 0.0567, 0.7043, 0.2029], ["Ni", "2i", 0.0586, 0.4313, 0.1275], ["Ni", "2i", 0.1367, 0.863, 0.3764], ["Ni", "2i", 0.1437, 0.3512, 0.5486], ["Ni", "2i", 0.2695, 0.2116, 0.9635], ["Ni", "2i", 0.287, 0.728, 0.8003], ["Ni", "2i", 0.343, 0.3965, 0.3059], ["Ni", "2i", 0.3973, 0.608, 0.0689], ["Ni", "2i", 0.422, 0.0824, 0.2939], ["Sn", "2i", 0.0355, 0.1824, 0.3723], ["Sn", "2i", 0.2053, 0.0501, 0.7589], ["Sn", "2i", 0.298, 0.4493, 0.7421], ["Sn", "2i", 0.3506, 0.9124, 0.1309], ["Sn", "2i", 0.4684, 0.8178, 0.5022], ["P", "2i", 0.0763, 0.7179, 0.9838], ["P", "2i", 0.1971, 0.5927, 0.3991], ["P", "2i", 0.3935, 0.3159, 0.114]]}}, "notes_on_the_results": {"notes": ["Through its 1 to 3 P, each Ni shares edges with 0 to 3 Ni, and corners with 5 to 12 Ni (Ni–P–Ni 66 to 149°). That count leaves out Sn.", "The formation energy is relative to ferromagnetic fcc Ni, grey Sn and black P (measured enthalpies usually start from red P or else from white P, which lies higher).", "The Ni₂P in the mixture lies 33 meV per atom below a measured form, which is in space group P-62m (COD 1537576).", "The relaxed crystal is itself among the listed phases, one from the Materials Project, and the Materials Project or the COD lists a sample in its space group.", "No lower state came from starting with parallel spins."]}, "run_times": {"relaxation_and_ground_state": ["The learned potential PET-OMat, first guess at the structure, which DFT may not use (36 atoms): 9 s on 4 vCPUs (AMD EPYC).", "r²SCAN single point, 5 runs (36 atoms): from 19 s (18 k-points, spin-polarised) to 71 s (168 k-points) on 16 vCPUs (AMD EPYC), summing to 3.4 min.", "r²SCAN relaxation (36 atoms, 90 k-points, 5 steps): 78 s on 16 vCPUs (AMD EPYC).", "r²SCAN single point with band energies (36 atoms, 90 k-points, bands at 250 k-points): 2.2 min on 16 vCPUs (AMD EPYC).", "r²SCAN single point with density of states (36 atoms, 45 k-points, 360-point k-mesh for the density of states): 73 s on 16 vCPUs (AMD EPYC).", "r²SCAN+SOC single point with density of states (36 atoms, 45 k-points, 360-point k-mesh for the density of states): 5.9 min on 16 vCPUs (AMD EPYC).", "Together these used 3.8 vCPU-hours."]}}